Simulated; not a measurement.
{"formula": "Yb2FeAl3", "space_group": "R-3m", "property": "magnetic ground state among collinear orders", "method": {"name": "r²SCAN", "program": "dft", "known_error": "On metals of V to Ni other than oxides and halides in our tests, it told rightly whether a magnet has a net moment or is an antiferromagnet in 82 of 96, made strong magnets' net moments 14% too large on average, and gave moments to 13 of 22 that have no magnetic order. Its competing phases and elements may have used any of our builds. Put on one zero, their energies agreed within 0.13 meV per atom in nine of ten, but about one magnetic run in fifty ended in another state."}, "notes": ["The moments are spins alone, and a site's is that within a sphere whose radius is about 0.4 of its atom's shortest bond.", "The values with spin–orbit coupling rest on a further run, with no atom moved and the spins started along c. All the others leave it out.", "The polarisation is averaged over about 0.1 eV.", "Moments that are too large can reverse the polarisation's sign, as they do in iron.", "r²SCAN binds trivalent Yb too weakly, by about 0.6 eV for each Yb atom beyond its usual error, and divalent YbCl₂ by 0.4, in our tests against measurement. It also puts Yb's filled 4f levels too high, which narrows the gap of a compound of divalent Yb or closes it. r²SCAN puts the magnetic metals Cr, Fe and Co too low in energy beside many of their compounds, so one that has been made can seem unstable, most of all where that element is among its competing phases.", "In our tests r²SCAN made most magnetic metals' net moments too large, a few by over half. A weak moment can be several times too large, and even a large one may not be real."], "caution": "Some of these results are doubtful; see the notes after them.", "values": {"magnetic_order": "ferromagnetic", "kind_of_order_is_decided_in_this_method": true, "net_moment_μB_per_formula_unit": 2.47, "magnetisation_T": 0.25, "site_moments_μB": {"Yb": -0.04, "Fe": 2.85, "Al": -0.04}, "spin_polarisation_at_fermi_level_percent": 6, "with_spin_orbit": {"sizes_of_spin_moments_μB": {"Fe": 2.85}, "net_spin_moment_μB_per_formula_unit": 2.63}, "without_it_on_the_same_k_points": {"sizes_of_spin_moments_μB": {"Fe": 2.85}, "net_spin_moment_μB_per_formula_unit": 2.49}, "list_of_orders": [{"order": "parallel spins", "energy_meV_per_magnetic_atom": 0}, {"order": "spins opposed in 1/6 of the Fe–Fe pairs at 5.37 Å", "energy_meV_per_magnetic_atom": 15.6}, {"order": "spins opposed in 1/3 of the Fe–Fe pairs at 5.37 Å", "energy_meV_per_magnetic_atom": 53}, {"order": "spins opposed in 2/3 of the Fe–Fe pairs at 5.37 Å", "energy_meV_per_magnetic_atom": 104}, {"order": "spins opposed in all of the Fe–Fe pairs at 5.37 Å", "energy_meV_per_magnetic_atom": 135}]}, "structure": {"cell": {"a": 5.526, "c": 12.956}, "sites": [["Yb", "6c", 0, 0, 0.3756], ["Fe", "3a", 0, 0, 0], ["Al", "9d", 0.5, 0, 0.5]], "relaxed_in": "r²SCAN", "starting_structure": "a guess, made by putting other elements into another crystal's structure, and relaxing or resizing it with learned potentials"}, "ground_state": {"method": "r²SCAN", "program": "dft", "energy_above_hull_meV_per_atom": 9}, "notes_on_the_results": {"notes": ["By their coarse meshes of k-points, the list's energies can be several meV off.", "Another structure of this formula, one built by analogy with a form of Tm₂FeAl₃, in space group P6_3/mmc, lies 8 meV per atom below the crystal.", "This is the lowest state found from six collinear starts. The list's distances and energies, per Fe, are from rougher runs with fewer k-points, on the structure relaxed from parallel spins. With the two compared states relaxed and with the full k-points, the best other state lies 17.6 meV per Fe higher. The best other state turns over less often than the simplest orders do, as with two layers up and two down, or unevenly, as with one spin in four. Against parallel spins, the lowest of the simplest lies at +53 meV per Fe with the full k-points. The list leaves out the state without moments, which lies at +897.", "Spin–orbit coupling takes the ground state's density of states at the Fermi level from 0.77 to 1.52 per eV per atom. So large a change may come from a sharp peak, and is then unreliable."]}}